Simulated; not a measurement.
{"formula": "Si", "space_group": "Fd-3m", "property": "relaxed structure and ground state", "method": {"name": "r²SCAN-L", "program": "VASP 6.6.1", "in_general": "The crystal is relaxed with density functional theory in VASP, a plane-wave PAW code, using r²SCAN-L, a meta-GGA functional that takes the density's Laplacian in place of the orbitals' kinetic energy, with spin. DFT starts from a learned potential's guess (PET-MAD or PET-OMat) where that lies near the starting structure, and from the starting structure too where the guess goes far. A few collinear magnetic orders are tried wherever a moment survives, and the relaxation keeps the starting symmetry unless such an order lowers it. All this is at 0 K, for perfectly ordered crystals, without zero-point energy, spin–orbit coupling, a Hubbard U or long-range dispersion forces. VASP gives the energies, forces and stresses, and our own optimiser moves the atoms and the cell, with the stress corrected for the finite cutoff. With moments it converges badly in VASP at these settings. In our tests on 16 small magnets a tenth of its runs failed, and only four crystals had a result after four or more hours on 16 CPUs. Four elements that it doesn't take here converged in it to energies that seem too low by over 0.1 eV per atom, and a compound could do the same."}, "structure": {"origin_choice": 2, "cell": {"a": 5.427}, "sites": [["Si", "8a", 0.125, 0.125, 0.125]], "relaxed_in": "r²SCAN-L", "starting_structure": "a measured one from the Crystallography Open Database", "before_relaxation": {"space_group": "Fd-3m", "origin_choice": 2, "cell": {"a": 5.431}, "sites": [["Si", "8a", 0.125, 0.125, 0.125]]}}, "values": {"volume_Å3_per_atom": 19.98, "density_g_per_cm3": 2.33, "formation_energy_eV_per_atom": 0.0, "band_gap_eV": 0.83, "least_direct_gap_eV": 2.69, "magnetic_order": "none"}, "measured": ["Measured at an unlisted temperature: a = 5.431 Å (Nyman et al., Journal of the American Chemical Society, 2009; COD 4104917). The relaxed volume is 0.2% smaller."], "notes_on_the_results": {"notes": ["Relaxed Si: space group Fd-3m, 2 atoms in the primitive cell, 19.98 Å³ per atom, 2.33 g/cm³", "Neighbours: Si has 4 Si at 2.35 Å [tetrahedron].", "Formation energy: 0.000 eV per atom, from Si (space group Fd-3m).", "Magnetism: no moments survive from a start with parallel spins.", "Band gap (r²SCAN-L): 0.83 eV, indirect, from Γ to a point near k = (0.85, 0, 0). The least direct gap is 2.69 eV, at Γ. Here k is in the reciprocal axes of the conventional cell."]}, "run_times": {"this_calculation": ["VASP, r²SCAN-L single point, 2 runs (2 atoms): 11 s (5×5×5 k-mesh, spin-polarised, light settings) and 12 s (8×8×8 k-mesh) on 4 vCPUs (AMD EPYC).", "The learned potential PET-OMat, finite-difference Hessian to precondition DFT's relaxation (2 atoms): 13 s on 4 vCPUs (Intel Xeon).", "VASP, r²SCAN-L relaxation (2 atoms, 6×6×6 k-mesh, 3 steps): 22 s on 4 vCPUs (AMD EPYC).", "VASP, r²SCAN-L single point with band energies (2 atoms, 8×8×8 k-mesh, bands at 121 k-points): 40 s on 4 vCPUs (AMD EPYC).", "Together these used 6.5 vCPU-minutes."]}}